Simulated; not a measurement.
{"formula": "Cu5Zn3", "space_group": "P4/mmm", "property": "relaxed structure and formation energy", "method": {"name": "r²SCAN", "program": "dft", "known_error": "On alloys and other crystals with few anions or none in our tests, it missed measured formation enthalpies by 0.05 eV per atom and volumes by 1.5% on average. Its competing phases and elements may have used any of our builds. Put on one zero, their energies agreed within 0.13 meV per atom in nine of ten, but about one magnetic run in fifty ended in another state."}, "notes": ["A learned potential took the relaxation's first steps, and DFT finished it. No distortion of lower symmetry was looked for, except any that an order of spins or orbitals brings, so the crystal may be unstable against one.", "The hull is built from a list of measured and predicted phases of these elements, in the same method. Most of those were relaxed by a learned potential and then loosely by DFT, which in a few left the potential's cell as it was.", "In our tests the cohesive energies of 22 transition metals missed by 0.4 eV per atom on average, and a compound carries its elements' errors in proportion.", "The states at the Fermi level are averaged over about 0.1 eV.", "A label such as Cu1 counts that element's sites, in the structure's order.", "The formation energy is relative to fcc Cu and hcp Zn."], "caution": "Some of these results are doubtful; see the notes after them.", "structure": {"cell": {"a": 2.934, "c": 11.325}, "sites": [["Cu", "1a", 0, 0, 0], ["Cu", "2g", 0, 0, 0.2526], ["Cu", "2h", 0.5, 0.5, 0.3748], ["Zn", "1b", 0, 0, 0.5], ["Zn", "2h", 0.5, 0.5, 0.1288]], "relaxed_in": "r²SCAN", "before_relaxation": {"source": "a calculated one from the Alexandria database", "space_group": "P4/mmm", "cell": {"a": 3.086, "c": 10.766}, "sites": [["Cu", "1a", 0, 0, 0], ["Cu", "2g", 0, 0, 0.253], ["Cu", "2h", 0.5, 0.5, 0.3753], ["Zn", "1b", 0, 0, 0.5], ["Zn", "2h", 0.5, 0.5, 0.1292]]}}, "values": {"formation_energy_eV_per_atom": -0.078, "energy_above_hull_meV_per_atom": 15, "cohesive_energy_eV_per_atom": 3.06, "band_gap_eV": 0.0, "states_at_fermi_level_per_eV_per_atom": 0.25, "unenhanced_sommerfeld_coefficient_mJ_per_K2_per_mol_of_atoms": 0.58, "density_g_per_cm3": 8.75, "volume_Å3_per_atom": 12.19, "magnetic_order": "none", "dimensions_of_bonding": 3, "is_polar": false, "nearest_neighbours_Å": {"Cu–Cu": 2.49, "Cu–Zn": 2.5}, "neighbours": {"Cu1": "8 Zn at 2.54 Å and 6 Cu (2 at 2.86 and 4 at 2.93 Å)", "Cu2": "9 Cu (4 at 2.49, 1 at 2.86 and 4 at 2.93 Å) and 5 Zn (4 at 2.50 and 1 at 2.80 Å)", "Cu3": "9 Cu (4 at 2.49, 1 at 2.84 and 4 at 2.93 Å) and 5 Zn (4 at 2.51 and 1 at 2.79 Å)", "Zn1": "10 Cu (8 at 2.51 and 2 at 2.80 Å) and 4 Zn at 2.93 Å", "Zn2": "9 Cu (4 at 2.50, 4 at 2.54 and 1 at 2.79 Å) and 5 Zn (1 at 2.92 and 4 at 2.93 Å)"}, "lowest_mixture_of_other_formulas": [{"formula": "Cu3Zn", "space_group": "Pm-3m", "share_of_atoms": 0.658, "formation_energy_eV_per_atom": -0.076, "structure_is_by_analogy": true}, {"formula": "Cu5Zn8", "space_group": "I-43m", "share_of_atoms": 0.342, "formation_energy_eV_per_atom": -0.126, "structure_is_from": "the Materials Project"}], "energy_above_that_mixture_meV_per_atom": 15}, "notes_on_the_results": {"notes": ["Another structure of this formula, one from Alexandria in space group Cmmm, lies 1 meV per atom above the crystal, which counts as a tie, and has nearly the same volume.", "No lower state came from starting with parallel spins."]}, "run_times": {"relaxation_and_ground_state": ["The learned potential PET-MAD, first guess at the structure, which DFT may not use (8 atoms): 13 s on 4 vCPUs (AMD EPYC).", "r²SCAN single point, 5 runs (8 atoms): from 8 s (324 k-points, light settings) to 17 s (864 k-points) on 4 vCPUs (Intel Xeon), summing to 65 s.", "r²SCAN relaxation (8 atoms, 392 k-points, 9 steps): 31 s on 4 vCPUs (Intel Xeon).", "r²SCAN relaxation (8 atoms, 864 k-points, 6 steps): 14 s on 16 vCPUs (Intel Xeon).", "r²SCAN single point with band energies (8 atoms, 484 k-points, bands at 207 k-points): 25 s on 4 vCPUs (Intel Xeon).", "Together these used 13 vCPU-minutes."]}}